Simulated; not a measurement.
{"material": "Ga(010) on HfSi(111) (FeB structure)", "family": "metal films on silicides and a germanide", "design": {"metal": "Ga(010)", "substrate": "HfSi(111)"}, "interface": "Ga(010) on HfSi(111) (FeB structure)", "metal_structure": "α-gallium", "model": "A clean film on a clean face, at 0 K. It is strained to a common cell with at least six of its atoms to a layer, and never to a smaller one or a multiple of that, even where the two lattices match, so it usually meets the face at many different sites. The work of adhesion is the work to part them, or twice the metal's surface energy if that is less. The contact angle follows from it by the Young–Dupré equation.", "method": "r²SCAN+rVV10 with PAW at 450 eV, in the DFT code. The learned potential PET-MAD searched for the face's reconstruction and the film's placing, and DFT relaxed the lowest that it found, with the ceramic's lower half held and the film's outer layers rigid. There is no dipole correction. Each material's crystal and surface energy, and an insulator's band edges, were calculated once beforehand, and aren't among this design's timed runs.", "check_against_measurements": {"summary": "No measurement of wetting was found for these crystals, so the values are unchecked. On insulating oxides and halides, the same method's changes were 0.73 J/m² off, against 0.84 for predicting none.", "properties": {}}, "caution": "Some of these results are doubtful; see the notes after them.", "work_of_adhesion_J_per_m2": 2.32, "work_to_part_J_per_m2": 2.32, "work_to_part_before_sides_relax_J_per_m2": 2.76, "work_to_part_by_PET_MAD_J_per_m2": 2.07, "given_back_as_sides_relax_J_per_m2": {"film": 0.35, "ceramic": 0.08}, "contact_angle_degrees": 41, "metal_surface_energy_J_per_m2": 1.32, "ceramic_surface_energy_mean_of_both_faces_J_per_m2": 2.16, "first_layer_above_highest_ceramic_atom_angstrom": 1.09, "first_layer_to_nearest_ceramic_atom": {"Ga–Si": {"least_angstrom": 2.52, "mean_angstrom": 2.69, "film_atoms": 10, "film_atoms_near_the_least": 8, "near_means_within_angstrom": 0.35}, "Ga–Hf": {"least_angstrom": 2.7, "mean_angstrom": 2.84, "film_atoms": 10, "film_atoms_near_the_least": 9, "near_means_within_angstrom": 0.35}}, "in_the_top_angstrom_of_a_cell_of_the_bare_face": "2 Si and 1 Hf", "area_angstrom2": 96.5, "film_principal_strains": [0.0308, -0.0656], "angle_as_laid_between_film_shortest_in_plane_bond_and_face_shortest_repeat_degrees": 11.0, "k_mesh": [4, 2, 1], "crystals": ["HfSi is indexed in Pnma, with a = 6.851 Å, b = 3.763 Å, c = 5.215 Å, as DFT relaxed it. It started from the Crystallography Open Database's entry 1538648, which PET-MAD relaxed first.", "Ga is indexed in Cmce, with a = 4.461 Å, b = 7.564 Å, c = 4.491 Å, as DFT relaxed it."], "structure_relaxed_by_PET_MAD": {"cell_angstrom": [[-1.812, 6.171, 0.0], [-13.822, -6.171, 0.0], [0.0, 0.0, 29.513]], "elements": ["Si", "Si", "Hf", "Hf", "Si", "Si", "Hf", "Hf", "Hf", "Hf", "Si", "Si", "Hf", "Hf", "Si", "Si", "Si", "Si", "Hf", "Hf", "Si", "Si", "Hf", "Hf", "Hf", "Hf", "Si", "Si", "Hf", "Hf", "Si", "Si", "Si", "Si", "Hf", "Hf", "Si", "Si", "Hf", "Hf", "Hf", "Hf", "Si", "Si", "Hf", "Hf", "Si", "Si", "Ga", "Ga", "Ga", "Ga", "Ga", "Ga", "Ga", "Ga", "Ga", "Ga", "Ga", "Ga", "Ga", "Ga", "Ga", "Ga", "Ga", "Ga", "Ga", "Ga", "Ga", "Ga", "Ga", "Ga", "Ga", "Ga", "Ga", "Ga", "Ga", "Ga", "Ga", "Ga", "Ga", "Ga", "Ga", "Ga", "Ga", "Ga", "Ga", "Ga", "Ga", "Ga", "Ga", "Ga", "Ga", "Ga", "Ga", "Ga", "Ga", "Ga", "Ga", "Ga", "Ga", "Ga", "Ga", "Ga", "Ga", "Ga", "Ga", "Ga"], "positions_angstrom": [[-1.683, -0.464, 5.5], [-9.5, -0.464, 5.5], [-4.212, 0.036, 6.208], [-12.029, 0.036, 6.208], [-6.383, 1.53, 6.098], [-12.388, -4.64, 6.098], [-4.267, 3.354, 6.578], [-10.272, -2.816, 6.578], [-1.214, 1.906, 6.808], [-9.03, 1.906, 6.808], [-6.916, 3.763, 6.83], [-12.922, -2.407, 6.83], [-7.303, -0.835, 7.178], [-15.12, -0.835, 7.178], [-2.038, -0.524, 7.841], [-9.855, -0.524, 7.841], [-3.417, 1.453, 8.232], [-11.234, 1.453, 8.232], [-6.026, 1.746, 8.848], [-12.031, -4.425, 8.848], [-8.243, 3.278, 8.978], [-14.248, -2.893, 8.978], [-4.224, -1.077, 9.264], [-12.041, -1.077, 9.264], [-3.007, 3.747, 9.563], [-9.018, -2.419, 9.566], [-6.822, -0.666, 9.826], [-14.637, -0.659, 9.852], [-1.204, 0.901, 10.001], [-9.016, 0.903, 9.967], [-3.815, 1.2, 10.577], [-11.631, 1.238, 10.579], [-5.202, 3.17, 10.979], [-11.22, -3.006, 10.996], [-7.793, 3.466, 11.647], [-13.79, -2.672, 11.712], [-2.174, 5.051, 11.853], [-8.142, -1.106, 11.876], [-6.003, 0.657, 12.016], [-13.817, 0.708, 12.061], [-2.983, -0.681, 12.375], [-10.782, -0.694, 12.253], [-0.763, 1.096, 12.745], [-8.62, 1.086, 12.676], [-3.005, 2.584, 12.643], [-8.965, -3.518, 12.655], [-5.618, 3.038, 13.301], [-11.523, -3.158, 13.433], [-7.27, 4.809, 14.095], [-17.845, 0.634, 14.967], [-11.688, 0.962, 14.569], [-11.591, 4.754, 14.722], [-14.93, -2.778, 14.595], [-8.492, 2.513, 14.779], [-6.503, 7.18, 14.52], [-14.486, 0.988, 14.857], [-14.862, 4.966, 13.986], [-17.388, -1.946, 14.823], [-4.663, 2.261, 16.694], [-15.646, -0.759, 16.36], [-9.851, 0.562, 16.408], [-8.324, 4.631, 16.495], [-13.608, 3.105, 16.27], [-6.983, 0.958, 16.199], [-19.411, -1.498, 16.357], [-12.544, -0.601, 16.472], [-10.6, 3.117, 16.327], [-16.271, 1.888, 16.534], [-7.214, 1.263, 18.806], [-5.174, 4.966, 18.806], [-13.105, 0.029, 18.806], [-11.065, 3.732, 18.806], [-16.956, 2.498, 18.806], [-7.464, 3.929, 18.806], [-19.247, 1.461, 18.806], [-13.356, 2.695, 18.806], [-9.504, 0.227, 18.806], [-15.395, -1.008, 18.806], [-7.1, 6.2, 20.231], [-17.07, -2.439, 20.231], [-11.179, -1.205, 20.231], [-9.139, 2.498, 20.231], [-15.03, 1.263, 20.231], [-5.539, 2.695, 20.231], [-17.321, 0.227, 20.231], [-11.43, 1.461, 20.231], [-9.39, 5.163, 20.231], [-13.47, -2.242, 20.231], [-6.194, 3.115, 22.588], [-17.976, 0.646, 22.588], [-12.085, 1.88, 22.588], [-10.045, 5.583, 22.588], [-14.124, -1.822, 22.588], [-8.484, 2.078, 22.588], [-6.445, 5.78, 22.588], [-14.376, 0.844, 22.588], [-12.336, 4.546, 22.588], [-16.415, -2.859, 22.588], [-4.268, 1.88, 24.013], [-16.05, -0.588, 24.013], [-10.159, 0.646, 24.013], [-8.119, 4.349, 24.013], [-14.01, 3.115, 24.013], [-6.559, 0.844, 24.013], [-18.341, -1.625, 24.013], [-12.45, -0.39, 24.013], [-10.41, 3.312, 24.013], [-16.301, 2.078, 24.013]]}, "structure_relaxed_by_DFT": {"cell_angstrom": [[-1.812, 6.171, 0.0], [-13.822, -6.171, 0.0], [0.0, 0.0, 29.513]], "elements": ["Si", "Si", "Hf", "Hf", "Si", "Si", "Hf", "Hf", "Hf", "Hf", "Si", "Si", "Hf", "Hf", "Si", "Si", "Si", "Si", "Hf", "Hf", "Si", "Si", "Hf", "Hf", "Hf", "Hf", "Si", "Si", "Hf", "Hf", "Si", "Si", "Si", "Si", "Hf", "Hf", "Si", "Si", "Hf", "Hf", "Hf", "Hf", "Si", "Si", "Hf", "Hf", "Si", "Si", "Ga", "Ga", "Ga", "Ga", "Ga", "Ga", "Ga", "Ga", "Ga", "Ga", "Ga", "Ga", "Ga", "Ga", "Ga", "Ga", "Ga", "Ga", "Ga", "Ga", "Ga", "Ga", "Ga", "Ga", "Ga", "Ga", "Ga", "Ga", "Ga", "Ga", "Ga", "Ga", "Ga", "Ga", "Ga", "Ga", "Ga", "Ga", "Ga", "Ga", "Ga", "Ga", "Ga", "Ga", "Ga", "Ga", "Ga", "Ga", "Ga", "Ga", "Ga", "Ga", "Ga", "Ga", "Ga", "Ga", "Ga", "Ga", "Ga", "Ga"], "positions_angstrom": [[-1.683, -0.464, 5.5], [-9.5, -0.464, 5.5], [-4.212, 0.036, 6.208], [-12.029, 0.036, 6.208], [-6.383, 1.53, 6.098], [-12.388, -4.64, 6.098], [-4.267, 3.354, 6.578], [-10.272, -2.816, 6.578], [-1.214, 1.906, 6.808], [-9.03, 1.906, 6.808], [-6.916, 3.763, 6.83], [-12.922, -2.407, 6.83], [-7.303, -0.835, 7.178], [-15.12, -0.835, 7.178], [-2.038, -0.524, 7.841], [-9.855, -0.524, 7.841], [-3.417, 1.453, 8.232], [-11.234, 1.453, 8.232], [-6.026, 1.746, 8.848], [-12.031, -4.425, 8.848], [-8.243, 3.278, 8.978], [-14.248, -2.893, 8.978], [-4.224, -1.077, 9.264], [-12.041, -1.077, 9.264], [-3.008, 3.744, 9.555], [-9.013, -2.423, 9.557], [-6.82, -0.66, 9.827], [-14.642, -0.655, 9.837], [-1.21, 0.896, 9.975], [-9.012, 0.9, 9.957], [-3.814, 1.192, 10.577], [-11.629, 1.239, 10.579], [-5.206, 3.167, 10.987], [-11.226, -3.008, 11.006], [-7.798, 3.471, 11.639], [-13.812, -2.675, 11.694], [-2.185, 5.045, 11.854], [-8.142, -1.111, 11.883], [-6.004, 0.651, 12.02], [-13.827, 0.695, 12.028], [-2.985, -0.692, 12.376], [-10.785, -0.698, 12.237], [-0.762, 1.077, 12.729], [-8.615, 1.072, 12.674], [-3.008, 2.57, 12.637], [-8.968, -3.528, 12.668], [-5.625, 3.021, 13.325], [-11.543, -3.192, 13.47], [-7.294, 4.772, 14.08], [-17.814, 0.636, 14.948], [-11.674, 0.865, 14.5], [-11.552, 4.741, 14.67], [-14.99, -2.755, 14.563], [-8.537, 2.508, 14.768], [-6.485, 7.128, 14.477], [-14.507, 0.979, 14.789], [-14.883, 4.927, 13.929], [-17.453, -1.98, 14.835], [-4.601, 2.235, 16.624], [-15.615, -0.763, 16.352], [-9.888, 0.519, 16.393], [-8.436, 4.627, 16.494], [-13.751, 3.145, 16.253], [-6.983, 0.989, 16.165], [-19.517, -1.506, 16.334], [-12.653, -0.525, 16.431], [-10.655, 3.067, 16.284], [-16.26, 1.922, 16.506], [-7.216, 1.267, 18.795], [-5.176, 4.969, 18.795], [-13.107, 0.033, 18.795], [-11.067, 3.735, 18.795], [-16.958, 2.501, 18.795], [-7.467, 3.932, 18.795], [-19.249, 1.464, 18.795], [-13.358, 2.698, 18.795], [-9.506, 0.23, 18.795], [-15.398, -1.004, 18.795], [-7.102, 6.203, 20.22], [-17.072, -2.436, 20.22], [-11.181, -1.202, 20.22], [-9.142, 2.501, 20.22], [-15.033, 1.267, 20.22], [-5.541, 2.698, 20.22], [-17.323, 0.23, 20.22], [-11.432, 1.464, 20.22], [-9.393, 5.167, 20.22], [-13.472, -2.238, 20.22], [-6.196, 3.118, 22.577], [-17.978, 0.65, 22.577], [-12.087, 1.884, 22.577], [-10.047, 5.586, 22.577], [-14.127, -1.819, 22.577], [-8.487, 2.081, 22.577], [-6.447, 5.784, 22.577], [-14.378, 0.847, 22.577], [-12.338, 4.55, 22.577], [-16.418, -2.855, 22.577], [-4.27, 1.884, 24.002], [-16.052, -0.584, 24.002], [-10.161, 0.65, 24.002], [-8.122, 4.352, 24.002], [-14.013, 3.118, 24.002], [-6.561, 0.847, 24.002], [-18.343, -1.621, 24.002], [-12.452, -0.387, 24.002], [-10.412, 3.315, 24.002], [-16.304, 2.081, 24.002]]}, "notes_on_the_results": {"warnings": ["The first layer's atoms have moved sideways against one another by 1.2 Å in rms, so that layer has turned or rearranged under the rest of the film, and the results are for that structure. In PET-MAD this placing takes 2.07 J/m² to part, against a median of 1.96 for all 16.", "Ga(010) is a costly face of α-Ga (1.32 J/m², against 0.75 for (100) by the same method), so it overstates how strongly gallium can hold."]}, "run_times": ["search of a film's placings with PET-MAD (108 atoms): 119 s on 16 vCPUs (AMD EPYC).", "r²SCAN+rVV10 relaxation of a slab, 6 runs (48 to 108 atoms): 47 to 1,591 s each on 16 vCPUs (Intel Xeon)."]}